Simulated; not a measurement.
{"formula": "TaPtTe2", "space_group": "P2_1/c", "property": "relaxed structure and formation energy", "method": {"name": "r²SCAN+rVV10", "program": "our DFT code", "known_error": "On layered crystals in our tests, it missed measured formation enthalpies by 0.08 eV per atom and volumes by 1.9% on average. Its competing phases and elements may have used any of our builds. Put on one zero, their energies agreed within 0.13 meV per atom in nine of ten, but about one magnetic run in fifty ended in another state."}, "notes": ["A learned potential took the relaxation's first steps, and DFT finished it. No distortion of lower symmetry was looked for, except any that an order of spins or orbitals brings, so the crystal may be unstable against one.", "The values with spin–orbit coupling rest on a further run, with no atom moved. All the others leave it out. In our tests on six compounds, our DFT code and VASP differed by 0.01 eV per atom on average in the coupling's effect on the formation energy.", "The hull is built from a list of measured and predicted phases of these elements, in the same method. Most of those were relaxed by a learned potential and then loosely by DFT, which in a few left the potential's cell as it was.", "In our tests the cohesive energies of 22 transition metals missed by 0.4 eV per atom on average, and a compound carries its elements' errors in proportion.", "The states at the Fermi level are averaged over about 0.1 eV.", "A label such as Te1 counts that element's sites, in the structure's order.", "The formation energy is relative to fcc Pt, bcc Ta and trigonal Te."], "structure": {"cell": {"a": 8.473, "b": 6.379, "c": 8.071, "beta": 116.1}, "sites": [["Pt", "4e", 0.1226, 0.1453, 0.0554], ["Ta", "4e", 0.0244, 0.5219, 0.8184], ["Te", "4e", 0.2323, 0.7292, 0.1492], ["Te", "4e", 0.3264, 0.2329, 0.4069]], "relaxed_in": "r²SCAN+rVV10", "before_relaxation": {"source": "a guess, made by putting other elements into a known structure and scaling its cell", "space_group": "P2_1/c", "cell": {"a": 8.651, "b": 6.421, "c": 8.456, "beta": 118.17}, "sites": [["Pt", "4e", 0.1269, 0.145, 0.0581], ["Ta", "4e", 0.0216, 0.5205, 0.8079], ["Te", "4e", 0.2172, 0.7291, 0.1386], ["Te", "4e", 0.3178, 0.2369, 0.4051]]}}, "values": {"formation_energy_eV_per_atom": -0.398, "energy_above_hull_meV_per_atom": 126, "cohesive_energy_eV_per_atom": 5.27, "band_gap_eV": 0.0, "states_at_fermi_level_per_eV_per_atom": 0.53, "unenhanced_sommerfeld_coefficient_mJ_per_K2_per_mol_of_atoms": 1.25, "density_g_per_cm3": 10.7, "volume_Å3_per_atom": 24.48, "magnetic_order": "none", "formation_energy_with_spin_orbit_eV_per_atom": -0.382, "band_gap_with_spin_orbit_eV": 0.0, "states_at_fermi_level_with_spin_orbit_per_eV_per_atom": 0.48, "dimensions_of_bonding": 2, "is_polar": false, "nearest_neighbours_Å": {"Pt–Te": 2.62, "Ta–Te": 2.8}, "neighbours": {"Pt": "4 Te at 2.62 to 2.84 Å, 1 Pt at 2.63 Å and 4 Ta at 2.81 to 2.95 Å", "Ta": "5 Te at 2.80 to 3.14 Å, 4 Pt at 2.81 to 2.95 Å and 3 Ta (1 at 3.15 and 2 at 3.34 Å) [1 more Te at 3.90 Å]", "Te1": "3 Ta (1 at 2.80, 1 at 2.81 and 1 at 3.10 Å) and 2 Pt at 2.80 and 2.84 Å", "Te2": "2 Pt at 2.62 and 2.65 Å and 2 Ta at 2.84 and 3.14 Å"}, "lowest_mixture_of_other_formulas": [{"formula": "TaTe2", "space_group": "C2/m", "share_of_atoms": 0.5, "formation_energy_eV_per_atom": -0.428, "structure_is_from": "the Materials Project"}, {"formula": "TaPt2", "space_group": "Cmcm", "share_of_atoms": 0.25, "formation_energy_eV_per_atom": -0.816, "structure_is_from": "the Materials Project"}, {"formula": "PtTe2", "space_group": "P-3m1", "share_of_atoms": 0.25, "formation_energy_eV_per_atom": -0.427, "structure_is_from": "the Materials Project"}], "energy_above_that_mixture_meV_per_atom": 126}, "notes_on_the_results": {"notes": ["Through its 4 Te, Pt shares edges with 1 Pt and 4 Ta, and corners with 2 Pt (Pt–Te–Pt 108°) and 2 Ta. Through its 5 Te, Ta shares edges with 4 Pt and 3 Ta, and corners with 2 Pt and 2 Ta (Ta–Te–Ta 115°).", "The strongest bonds, judged by their lengths, form layers, and the shortest contact between those is Te–Te at 3.88 Å.", "Another structure of this formula, one built by analogy with a form of TaNiTe₂, in space group Pmna, lies 13 meV per atom above the crystal.", "No lower state came from starting with parallel or opposed spins."]}, "run_times": {"relaxation_and_ground_state": ["The learned potential PET-MAD, first guess at the structure, which DFT may not use (16 atoms): 18 s on 4 vCPUs (AMD EPYC).", "Our DFT code, r²SCAN+rVV10 single point (16 atoms, 24 k-points, spin-polarised): 32 s on 4 vCPUs (Intel Xeon).", "Our DFT code, r²SCAN+rVV10 single point, 10 runs (light settings): from 6 s (16 atoms, 90 k-points) to 57 s (32 atoms, 50 k-points, spin-polarised) on 16 vCPUs, summing to 4.3 min.", "Our DFT code, r²SCAN+rVV10 relaxation, 2 runs (16 atoms): 39 s (96 k-points, 9 steps) and 43 s (240 k-points, 6 steps) on 16 vCPUs (Intel Xeon).", "Our DFT code, r²SCAN+rVV10 single point with band energies (16 atoms, 120 k-points, bands at 191 k-points): 67 s on 16 vCPUs (Intel Xeon).", "Our DFT code, r²SCAN+rVV10 single point with density of states (16 atoms, 60 k-points, 480-point k-mesh for the density of states): 11 s on 16 vCPUs (AMD EPYC).", "Our DFT code, r²SCAN+rVV10+SOC single point with density of states (16 atoms, 60 k-points, 480-point k-mesh for the density of states): 2.0 min on 16 vCPUs (Intel Xeon).", "Together these used 2.5 vCPU-hours."]}}